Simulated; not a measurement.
{"formula": "CaGaTaO5", "space_group": "C2/c", "property": "electric field gradients and quadrupole couplings", "method": {"name": "r²SCAN", "program": "dft", "known_error": "In our tests on 74 crystals, 83 quadrupole couplings of various elements lay typically 10% from the measured ones, and within 25% four times in five, though small ones can be far off."}, "notes": ["The gradients are for atoms at rest. Vzz is the tensor's principal value of largest size. A coupling is the size of eQVzz/h, for the isotope's tabulated quadrupole moment Q (Stone, IAEA, INDC(NDS)-0833, 2021). A site's number counts its element's sites in the structure's order.", "Spin–orbit coupling is left out, which can move the gradients at and beside Ta. In our tests it moved some heavy elements' by next to nothing, and Bi's in Bi₂Se₃ by over half.", "The remaining notes are on the crystal's structure and ground state.", "In a wide-gap oxide of Ti, V, Nb, Ta, Mo or W, the gap in r²SCAN is typically 0 to 15% below the measured edge of absorption, by our tests."], "values": {"sites": {"Ca": {"Vzz_1e21_V_per_m2": 5.35, "asymmetry": 0.16, "isotope": "43Ca", "quadrupole_coupling_size_MHz": 5.27, "highest_NQR_line_MHz": 1.13}, "Ga": {"Vzz_1e21_V_per_m2": 3.09, "asymmetry": 0.45, "Vzz_axis": "at 51° to its shortest bond (to O)", "isotope": "69Ga", "quadrupole_coupling_size_MHz": 12.8, "highest_NQR_line_MHz": 6.61}, "Ta": {"Vzz_1e21_V_per_m2": 13.9, "asymmetry": 0.52, "isotope": "181Ta", "quadrupole_coupling_size_MHz": 1068, "highest_NQR_line_MHz": 223}, "O1": {"Vzz_1e21_V_per_m2": -2.21, "asymmetry": 0.38, "isotope": "17O", "quadrupole_coupling_size_MHz": 1.37, "highest_NQR_line_MHz": 0.399}, "O2": {"Vzz_1e21_V_per_m2": 5.01, "asymmetry": 0.07, "isotope": "17O", "quadrupole_coupling_size_MHz": 3.1, "highest_NQR_line_MHz": 0.93}, "O3": {"Vzz_1e21_V_per_m2": 4.71, "asymmetry": 0.2, "isotope": "17O", "quadrupole_coupling_size_MHz": 2.91, "highest_NQR_line_MHz": 0.868}}}, "structure": {"cell": {"a": 6.757, "b": 9.067, "c": 7.418, "beta": 114.16}, "sites": [["Ca", "4e", 0, 0.3301, 0.25], ["Ga", "4e", 0, 0.6839, 0.25], ["Ta", "4a", 0, 0, 0], ["O", "4e", 0, 0.0715, 0.25], ["O", "8f", 0.1056, 0.2021, 0.6054], ["O", "8f", 0.1934, 0.4467, 0.9189]], "relaxed_in": "r²SCAN", "starting_structure": "a calculated one from the Alexandria database"}, "ground_state": {"method": "r²SCAN", "program": "dft", "energy_above_hull_meV_per_atom": 6, "magnetic_order": "none"}, "notes_on_the_results": {"notes": ["By Löwdin's projections, Ga's p orbital along the axis of Vzz holds 0.42 electrons, and the two across it 0.45 each on average. These counts move charge from anions to cations, so they compare only between sites with like neighbours, and to about 0.03 electron. In our tests an imbalance of under 0.2 electron followed the gradient poorly."]}, "run_times": {"this_property": ["r²SCAN single point with electric field gradients (16 atoms, 192 k-points): 8 s on 16 vCPUs (AMD EPYC).", "r²SCAN single point (16 atoms, 192 k-points): 10 s on 16 vCPUs (AMD EPYC).", "Together these used 4.8 vCPU-minutes."]}}